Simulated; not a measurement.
{"formula": "NaAg(CN)2", "space_group": "C2/c", "property": "Bader charges", "method": {"name": "r²SCAN, with Bader's analysis of the density", "program": "our DFT code", "known_error": "In our tests on over 100 crystals, our DFT code's and VASP's mean charges of an element differed by 0.01 e in the median, and by about 0.3 e at most, in perchlorates, where our DFT code's match a calculation with all the electrons."}, "notes": ["A Bader charge is not an oxidation state: in a salt it's usually smaller, and in an alloy it also counts how the atoms share the space.", "Our own script averages the atoms' charges, and gives any maximum of the density on a bond between two like atoms of a non-metal or metalloid to those atoms.", "The remaining notes are on the crystal's structure and ground state.", "The gap in r²SCAN is typically 20 to 30% too narrow, by our tests."], "caution": "The crystal's structure or ground state is in some doubt; see the notes after the results.", "structure": {"cell": {"a": 6.307, "b": 3.614, "c": 18.073, "beta": 86.91}, "sites": [["Na", "4e", 0, 0.642, 0.25], ["Ag", "4c", 0.25, 0.25, 0], ["C", "8f", 0.2031, 0.1758, 0.1113], ["N", "8f", 0.1781, 0.1378, 0.175]], "relaxed_in": "r²SCAN", "starting_structure": "a measured one from the Crystallography Open Database"}, "values": {"mean_charges_e": {"Na": 0.9, "Ag": 0.44, "C": 0.86, "N": -1.53}, "mean_basin_volumes_Å3": {"Na": 8.7, "Ag": 25.7, "C": 13.0, "N": 21.3}}, "ground_state": {"method": "r²SCAN", "program": "our DFT code", "energy_above_hull_meV_per_atom": 230, "magnetic_order": "none"}, "notes_on_the_results": {"notes": ["The remaining notes are on the crystal's structure and ground state.", "The crystal's relaxation moved far from the starting structure."]}, "run_times": {"this_property": ["Our DFT code, r²SCAN single point with Bader charges (12 atoms, 192 k-points): 17 s on 4 vCPUs (AMD EPYC)."]}}